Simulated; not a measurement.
{"what": "Modifying a surface, as before an etch: added Cl, on Ge(111), with one Cl on each top Ge atom", "coverage": "12 Cl atoms in the cell, which is 9.6 per nm², or 4/3 for each (1×1) cell of the unreconstructed face", "series": "The coverage changes, through 2, 4, 6, 8 and 12 in the cell.", "method": "Plane-wave PAW DFT in our DFT code, with a smooth cutoff centred on 570 eV, a Γ-centred 3×3 mesh, a dipole correction, and Gaussian smearing of 0.02 eV, extrapolated to zero. Slabs and gases were relaxed in r²SCAN+rVV10. RPBE, rev-vdW-DF2 and HSE06 are single points on the r²SCAN+rVV10 structures and lattice, and of those only rev-vdW-DF2 has dispersion. The cell keeps the untreated lattice, so a modified layer can be strained. Energies have no zero-point, thermal or spin–orbit terms, and none is a barrier. Each slab's energy had a search for lower electronic states, spin-polarised ones included (a lighter one in HSE06). Each gas is the lowest of a few shapes, in each functional's own lowest spin, which needn't be the measured ground state.", "starting_surface": "Cl₉Ge₅₄H₉, over 124.7 Å². The slab was cut from the bulk crystal, with 3 bilayers and an H-capped back. The lowest bilayer and its H are held.", "search": "Basin hopping with short anneals, on the learned potentials PET-MAD-XS and PET-MAD-S (1.6), which have no spin, tried 13,660 structures, with the added atoms on the surface, in its bonds and beneath it. From the lowest, 200 more were tried on another learned potential. The lowest structures on like materials were also tried here, first on a learned potential. The surface's own atoms could move, but none was added or lost. A structure didn't count if a molecule had come off, if two like added atoms had bonded, if one lay among the held atoms, or if it stood over 6 Å above the starting top. DFT calculated 20 of them and relaxed 14, with PET-MAD-S choosing the optimiser's steps. The lowest in this cell needn't be the real surface's form, nor one that it can reach.", "known_errors": "This kind's check against measurements passed for structures, and missed for energies and levels. In r²SCAN+rVV10, 25 bond lengths of adatoms on metals, Si and Ge were off by a mean 1.3% (0.03 Å), and the commonest site was right in all 30 layers, though for I on Ni(100) the lowest structure was a rebuilt one, and not the measured overlayer. It overbound H, O, Cl and I on metals by a mean 12% of the bond to the free atom (0.41 eV in 14 cases, against a mark of 8%), and by 28% in the four with a halogen. On those 14, rev-vdW-DF2 erred by 12% and RPBE by 5%. They take the lowest calculated coverage, which can be below the measured one. In r²SCAN+rVV10, eight changes of a work function, ionisation energy or electron affinity were off by a mean 38% (0.51 eV, against a mark of 25%), and 11 of 12 measured signs were right. The largest error was 87% (2.6 eV), for O on diamond, where the search found a rebuilt layer that the real surface needn't have. No binding energy was checked on a semiconductor. Against nine measured enthalpies of reactions among main-group gases, the bare electronic energies were off by a mean 2% (0.16 eV) in r²SCAN+rVV10, 8% in RPBE, 5% in rev-vdW-DF2 and 2% in HSE06. Against four of tungsten's fluorides, which also lack spin–orbit coupling, r²SCAN+rVV10 overbound by a mean 7% (0.9 eV). Removal energies haven't been checked against measurements, and aren't etch rates. They can jump by several eV between coverages, with how well the hole heals. Of about 1,600 whose remaining atoms another calculation also reached, a fifth were over 10% lower with the rest in its lowest known form. RPBE's removal energies can be far below the others'. In one test each on Si, TiN and HfO₂, relaxing the slabs in RPBE at its own volume raised them by 1, 5 and 19% (up to 0.65 eV), which closed under a fifth of that difference. A second search, twice as hard and from another seed, ended over 0.05 eV a cell above or below the first in 3 of 78 plain overlayers, and in 33 of 76 rebuilt layers. Those 33 differed by a median 3% of the mean reaction energy (0.04 eV), and four by over 10%. On the same structures and one k-point, VASP differed from our DFT code by a mean 0.7% in both 173 reaction energies (0.01 eV) and 100 removal energies (0.03 eV). Lower structures can still have been missed. A rebuilt layer's shift of levels depends on the structure that its search ended in, which all the methods share. In 76 such layers a second search moved it by a mean 22% (0.24 eV) in r²SCAN+rVV10, and by up to 2 eV, with a change of sign. It moved 78 plain overlayers' shifts by a mean 4%, and seven of those by 0.05 to 0.5 eV. ", "lowest_structure_in_r²SCAN+rVV10": "Back bonds broken in the cell: 24. Added atoms that lie beneath a neighbour: 0. Atoms other than H, N, O, S and halogens that lie over 1.2 Å from the starting places that they best match: 12 Ge (up to 5.6 Å; 9 lifted by over 1.5 Å, and at most 4.9). With so many moved, another matching of the atoms could give far fewer broken and new bonds. New bonds among the surface's own atoms: 18 Ge–Ge.", "reaction_energies_eV (negative is downhill)": [{"reaction": "1/2 Cl₂(g) → Cl(surface)", "mean_from_the_starting_surface": {"r²SCAN+rVV10": -1.19, "RPBE": -0.94, "rev-vdW-DF2": -1.11, "HSE06": -1.03}, "methods_on_its_sign": "they agree", "mean_from_8_to_12_in_the_cell": {"r²SCAN+rVV10": -1.4, "RPBE": -0.98, "rev-vdW-DF2": -1.23, "HSE06": -1.2}}, {"reaction": "Cl(g) → Cl(surface)", "mean_from_the_starting_surface": {"r²SCAN+rVV10": -2.5, "RPBE": -2.24, "rev-vdW-DF2": -2.52, "HSE06": -2.34}, "methods_on_its_sign": "they agree"}, {"reaction": "HCl(g) → Cl(surface) + 1/2 H₂(g)", "mean_from_the_starting_surface": {"r²SCAN+rVV10": -0.23, "RPBE": -0.04, "rev-vdW-DF2": -0.25, "HSE06": -0.05}, "methods_on_its_sign": "they agree"}], "taking_off_an_atom": {"about": "The energy to take one atom of the surface into the gas, alone or with ligands from within 5 Å. PET-MAD-S ranked up to 12 unlike atoms that have enough within that reach, mostly with only their own and the nearest others, and DFT relaxed what the easiest of those left behind. That had no further search, so each value is an upper bound on its reaction's energy in this cell. A lone atom was taken from a modified site. Bonds and moves are net changes, since a like atom can drop into the hole. Only these products were tried.", "from_this_surface": [{"leaves_as": "GeCl₂(g)", "its_unpaired_electrons_in_r²SCAN+rVV10": 0, "energy_eV": {"r²SCAN+rVV10": 2.01, "RPBE": 0.14, "rev-vdW-DF2": 1.21, "HSE06": 1.44}, "methods_on_the_sign": "they agree", "bonds_cut": {"Ge–Ge": 2}, "its_ligands": "It had 2 of its 2 ligands already.", "atoms_tried": 3, "largest_move_of_the_rest_Å": 0.54}, {"leaves_as": "GeCl₄(g)", "its_unpaired_electrons_in_r²SCAN+rVV10": 0, "energy_eV": {"r²SCAN+rVV10": 2.23, "RPBE": 0.23, "rev-vdW-DF2": 1.51, "HSE06": 1.32}, "methods_on_the_sign": "they agree", "bonds_cut": {"Ge–Ge": 2, "Ge–Cl": 2}, "net_bonds_gained_by_the_rest": {"Ge–Cl": 2}, "its_ligands": "It had 2 of its 4 ligands, and took 2 from other atoms.", "atoms_tried": 3, "largest_move_of_the_rest_Å": 1.71}], "from_the_starting_surface": [{"leaves_as": "GeCl(g)", "its_unpaired_electrons_in_r²SCAN+rVV10": 1, "energy_eV": {"r²SCAN+rVV10": 4.72, "RPBE": 2.79, "rev-vdW-DF2": 3.57, "HSE06": 4.5}, "methods_on_the_sign": "they agree", "bonds_cut": {"Ge–Ge": 3}, "its_ligands": "It had 1 of its 1 ligand already.", "atoms_tried": 1, "largest_move_of_the_rest_Å": 0.38, "doubts": ["Some of these results are doubtful; see the notes after them."], "notes_on_the_results": {"doubts": ["It has little or no gap in r²SCAN+rVV10, and the mesh was chosen for a slab with one."]}}]}, "the_modified_layer": {"about": "All in r²SCAN+rVV10, as means over each group. For the surface's own atoms, two numbers are the values before and after the modification. Bonds are judged by distance. A back bond joins two of the starting surface's atoms, other than H and terminal groups, and counts as broken once it's 25% longer or another atom has gone into it. ICOHP (more negative for a stronger covalent bond, and not a bond energy) and the bond order ICOBI come from our DFT code's own, still provisional projection, and compare only between bonds of the same elements. Bader's charges are left out where their basins are in doubt. Löwdin's depend on the projection, and show only trends.", "added_atoms": [{"atoms": "12 Cl, bonded to 1 Ge", "height_over_those_Å": 1.96, "Bader_charge_e": -0.52, "Löwdin_charge_e": -0.2, "Cl–Ge": {"length_Å": 2.16, "ICOHP_eV": -6.35, "ICOBI": 0.89}}], "lowest_and_highest_added_atom_over_the_starting_top_Å": [-3.28, 3.95], "mean_distance_to_the_nearest_like_added_atom_Å": {"Cl": 3.88}, "the_surface's_atoms": [{"atoms": "6 Ge, bonded to 1 Cl of the added atoms", "rise_Å": -0.15, "Bader_charge_e": [-0.01, 0.48], "change_of_Löwdin_charge_e": 0.33, "back_bonds_an_atom": {"before": 4.0, "kept": 2.0, "broken": 2.0, "new": {"Ge": 1.0}}, "kept_back_bonds": {"to": "Ge", "length_Å": [2.45, 2.443], "ICOHP_eV": [-5.23, -5.25], "ICOBI": [0.887, 0.861]}}, {"atoms": "6 lifted Ge, bonded to 1 Cl of the added atoms", "rise_Å": 4.5, "Bader_charge_e": [0.26, 0.77], "change_of_Löwdin_charge_e": 0.25, "back_bonds_an_atom": {"before": 3.5, "kept": 1.0, "broken": 2.5, "new": {"Ge": 1.5}}, "kept_back_bonds": {"to": "Ge", "length_Å": [2.436, 2.444], "ICOHP_eV": [-5.28, -5.13], "ICOBI": [0.861, 0.798]}}], "broken_back_bonds_in_the_cell": 24}, "levels_eV": {"about": "The edges are the highest filled and lowest empty levels on the mesh, from the vacuum over the top face. The whole slab's are often states of its untreated back, so the upper half's take only levels with a third or more of their weight above about the starting slab's middle, and can jump by 1 eV or more as a level crosses that share. They are a thin slab's, which may be surface states, and aren't the bulk's ionisation energy or electron affinity.", "edges": {"r²SCAN+rVV10": {"before": {"whole_slab": [-6.13, -5.42], "upper_half": [-6.13, -5.42]}, "after": {"whole_slab": [-6.5, -5.79], "upper_half": [-6.5, -5.61]}}, "HSE06": {"before": {"whole_slab": [-6.38, -5.29], "upper_half": [-6.38, -5.29]}, "after": {"whole_slab": [-6.83, -5.7], "upper_half": [-6.83, -5.51]}}}, "rise_of_the_vacuum_level_over_the_held_atoms'_potential": {"r²SCAN+rVV10": 0.49, "RPBE": 0.47, "rev-vdW-DF2": 0.45, "HSE06": 0.54}}, "other_structures": {"others_that_r²SCAN+rVV10_relaxed_to_within_0.01_to_0.2_eV_a_cell": 3}, "structure": {"about": "Relaxed in r²SCAN+rVV10, in Cartesian Å, and without its 27 deepest atoms.", "cell": [[12.0, 0.0, 0.0], [-6.0, 10.392, 0.0], [0.0, 0.0, 30.0]], "added": ["Cl 6.00 2.62 16.94", "Cl 10.00 2.62 16.94", "Cl 2.00 2.62 16.94", "Cl 2.00 9.83 16.85", "Cl 6.00 9.83 16.85", "Cl -2.00 9.83 16.85", "Cl 10.00 0.89 11.58", "Cl 6.00 0.89 11.58", "Cl 2.00 0.89 11.58", "Cl -2.00 8.26 9.71", "Cl 6.00 8.26 9.71", "Cl 2.00 8.26 9.71"], "others": ["Cl 2.00 5.53 15.01", "Cl 6.00 5.53 15.01", "Cl -2.00 5.53 15.01", "Ge 8.00 0.44 14.96", "Ge 0.00 0.44 14.96", "Ge 4.00 0.44 14.96", "Ge 10.00 1.84 14.93", "Ge 6.00 1.84 14.93", "Ge 2.00 1.84 14.93", "Ge 2.00 3.93 13.57", "Ge -2.00 3.93 13.57", "Ge 6.00 3.93 13.57", "Cl 2.00 9.25 13.51", "Cl 6.00 9.25 13.50", "Cl -2.00 9.25 13.50", "Ge 4.00 4.47 12.25", "Ge 0.00 4.47 12.25", "Ge 8.00 4.47 12.25", "Cl 4.00 6.62 12.10", "Cl 0.00 6.62 12.10", "Cl 8.00 6.62 12.10", "Ge 4.00 3.58 9.97", "Ge 0.00 3.58 9.97", "Ge 8.00 3.58 9.97", "Ge 10.00 2.16 9.81", "Ge 6.00 2.16 9.81", "Ge 2.00 2.16 9.81", "Ge 4.00 4.56 7.69", "Ge 0.00 4.56 7.69", "Ge 8.00 4.56 7.69", "Ge 6.00 1.16 7.57", "Ge 10.00 1.16 7.57", "Ge 2.00 1.16 7.57", "Ge -2.00 8.07 7.56", "Ge 6.00 8.07 7.56", "Ge 2.00 8.07 7.56", "Ge -2.00 5.72 6.86", "Ge 2.00 5.72 6.86", "Ge 6.00 5.72 6.86", "Ge -4.00 9.23 6.80", "Ge 0.00 9.23 6.80", "Ge 4.00 9.23 6.80", "Ge 4.00 2.29 6.73", "Ge 8.00 2.29 6.73", "Ge 0.00 2.29 6.73"]}, "run_times": ["r²SCAN+rVV10 relaxation of the starting surface in our DFT code, with other functionals' single points (72 atoms): 1,646 s on 16 vCPUs (AMD EPYC 9755).", "r²SCAN+rVV10 relaxations of a gas in our DFT code, with other functionals' single points, 7 runs (1 to 5 atoms): 29 to 471 s each on 8 vCPUs (AMD EPYC).", "relaxations with the treatment undone, on the learned potential PET-MAD-S (1.6): 30 s on 16 vCPUs (Intel Xeon 6975P-C).", "r²SCAN+rVV10 relaxations of the surfaces that products leave behind, in our DFT code, with other functionals' single points, 2 runs (70 to 79 atoms): 3,353 to 11,280 s each on 16 vCPUs (AMD EPYC, Intel Xeon Platinum 8488C).", "HSE06 single points in our DFT code, from r²SCAN+rVV10's states, 2 runs (70 to 84 atoms): 119 to 153 s each on one H100.", "basin hopping on the learned potentials PET-MAD-XS and PET-MAD-S (1.6), 2 runs (84 atoms): 1,839 to 2,198 s each on 16 vCPUs (AMD EPYC).", "random changes to structures, with no calculation: 7 s on 4 vCPUs (Intel Xeon).", "relaxations with a learned potential, and not DFT, 2 runs (84 atoms): 1 to 8 s each on one shared H100.", "r²SCAN+rVV10 relaxations of a coverage's candidates in our DFT code, with other functionals' single points (84 atoms): 5,787 s on 16 vCPUs (Intel Xeon 6975P-C)."]}